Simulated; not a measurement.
{"formula": "Rb3LiCo2Br8", "space_group": "P-3m1", "property": "magnetic ordering temperature, exchange couplings and magnons", "method": {"name": "r²SCAN+U+rVV10 (U = 2.3 eV on Co) fit to collinear orders' energies, with a classical Monte Carlo", "program": "The DFT code and UppASD 6.0.2", "known_error": "On oxides and fluorides with a U it was mostly too low, and came within a quarter of the measured ordering temperature for 7 of 9 in our first test but only 1 of 11 in a second, where it gave 0.1 to 2 times the measured one, and it was far too high for a ferromagnetic iodide."}, "notes": ["These values belong to the calculated collinear order, which may well not be the real one, and another order would have others.", "The couplings are from the energies of collinear orders, with the relaxed crystal held. 10 runs were made, in cells of up to 28 atoms. The k-meshes have 9 to 18 points.", "The model leaves out anisotropy, which can hold a collinear order against a small gain.", "The Curie–Weiss temperature is much rougher than an ordering temperature, and can have the wrong sign where couplings compete.", "A coupling's neighbours are the number of such pairs that an atom of its first site has, on average.", "With the same couplings, quantum spins S would have mean-field and Curie–Weiss temperatures (S + 1)/S times as large as these classical ones.", "With a U the couplings and magnons may still be too strong. Classical spins order too low, which can hide that in the temperature.", "The remaining notes are on the crystal's structure and ground state.", "In our tests on five chlorides and bromides, the gap in r²SCAN with a U was up to 1.5 eV too narrow.", "r²SCAN+U+rVV10 can choose the wrong magnetic order, or give one to a crystal that really has none."], "caution": "Some of these results are doubtful; see the notes after them.", "structure": {"cell": {"a": 7.431, "c": 9.44}, "sites": [["Rb", "1a", 0, 0, 0], ["Rb", "2d", "1/3", "2/3", 0.3806], ["Li", "1b", 0, 0, 0.5], ["Co", "2d", "1/3", "2/3", 0.7865], ["Br", "2d", "1/3", "2/3", 0.0362], ["Br", "6i", 0.1622, 0.8378, 0.682]], "relaxed_in": "r²SCAN+U+rVV10 (U = 2.3 eV on Co)", "starting_structure": "a calculated one from the Alexandria database"}, "values": {"neel_temperature_K": null, "mean_field_temperature_K": null, "curie_weiss_temperature_K": -18, "model_keeps_the_order": false, "magnon_bandwidth_meV": null, "mean_spins_with_what_they_induce_μB": {"Co": 3.0}, "chief_couplings": [{"pair": "Co–Co", "distance_Å": 5.89, "neighbours": 3, "spins": "67% opposed", "J_meV": -0.01}, {"pair": "Co–Co", "distance_Å": 6.9, "neighbours": 3, "spins": "67% opposed", "J_meV": -0.44}, {"pair": "Co–Co", "distance_Å": 7.43, "neighbours": 6, "spins": "67% opposed", "J_meV": -0.54}]}, "ground_state": {"method": "r²SCAN+U+rVV10", "program": "dft", "energy_above_hull_meV_per_atom": 34, "magnetic_order": "antiferromagnetic"}, "notes_on_the_results": {"notes": ["They are fitted to E = −Σ J e·e over pairs of unit vectors, so a positive J favours parallel spins. There are 3 couplings, out to 7.4 Å, which take in those of longer bonds. The fit misses the energies by 0.02 meV per spin, where those energies span 3.0 meV per spin.", "All of one atom's couplings add up to: Co +1.53 meV. In such a sum each counts as positive where it favours this order. In the model, parallel spins lie 3.1 meV per spin above this order, with the structure held.", "Cooled in UppASD, the model ends in a spiral or canted state, 0.09 meV per spin below this order. That gain is 10.8% of the cooled state's energy. In that state the Co–Co pairs at 7.43 Å that are parallel in this order have a mean cosine of 0.00, and the Co–Co pairs at 7.43 Å that are opposed in this order have a mean cosine of −0.71.", "In a classical Monte Carlo (UppASD) the cooled state orders at 1.6 K, against 6.6 K in mean field. Since that state isn't the collinear order that was calculated, neither of its temperatures is given as a value. In two directions or three the order has next to no stiffness against a slow twist, since its couplings are weak there, or cancel. The Monte Carlo's figure then rests on what little holds the order together, and on the shape of the sample that was simulated, so it isn't given as a value. Whether and where the real crystal orders would also depend on quantum fluctuations and on the anisotropy, which is left out."]}, "run_times": {"this_property": ["r²SCAN+U+rVV10 single point, 5 runs (28 atoms, 12 k-points, spin-polarised): 12 to 30 s each on 16 vCPUs (Intel Xeon), summing to 91 s.", "r²SCAN+U+rVV10 single point, 5 runs (spin-polarised): from 30 s (14 atoms, 18 k-points) to 47 s (28 atoms, 9 k-points) on 4 vCPUs (Intel Xeon), summing to 3.3 min.", "UppASD, classical Heisenberg Monte Carlo temperature scan with the model's ground state (4 spins and 24 couplings per cell, supercells of some thousands of spins): 21 s on 16 vCPUs (Intel Xeon).", "Together these used 43 vCPU-minutes."]}}